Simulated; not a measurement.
{"formula": "YNi2Al", "space_group": "P6_3/mmc", "property": "optical response and colour of a metal", "method": {"name": "r²SCAN", "program": "dft", "known_error": "In our tests on 21 metals, its reflectance near 633 nm missed the measured one by 4 percentage points in the median, but by 19 to 28 in copper, TiN and AuAl₂, and in an earlier test by 38 in VN."}, "notes": ["The spectrum is that of independent particles, without local fields or spin–orbit coupling. The free electrons' damping isn't calculated, but taken as 0.1 eV. The transitions between bands are smeared by 0.1 eV, and their lifetimes, which would smooth peaks and dips, are left out.", "A reflectance is a flat surface's at normal incidence, and the colour is that of its mirror reflection in daylight. They and ε are means over polarisations. The film is free-standing and has that mean ε, and the sunlight is AM1.5G. The sphere is far smaller than the wavelength, and a value for a range is a mean over photon energy. The dip is the lowest clear local minimum from 390 to 750 nm, and its place is only rough.", "The lowest plasmon is taken as the first energy at which ε₁ rises through zero with an ε₂ under 2, or under 5 if that zero is sharp. The strongest peak of energy loss can lie far higher. Over 8 eV ε₁ often grazes zero, so the plasmon can be many eV wide, and another zero could have counted. Its energy hasn't been tested against measurement."], "structure": {"cell": {"a": 4.116, "c": 9.003}, "sites": [["Y", "2c", "1/3", "2/3", 0.25], ["Ni", "4f", "1/3", "2/3", 0.5576], ["Al", "2a", 0, 0, 0]], "relaxed_in": "r²SCAN", "starting_structure": "a calculated one from the Alexandria database"}, "values": {"unscreened_plasma_energy_of_free_electrons_eV": 5.14, "least_unscreened_plasma_energy_over_polarisations_eV": 4.22, "polarisation_of_plasmon_and_onset": "across c", "lowest_plasmon_eV": 14.1, "interband_onset_eV": null, "reflectance_percent": {"450 nm": 51, "550 nm": 57, "633 nm": 53, "650 nm": 53}, "permittivity_at_633_nm": {"ε1": -2.2, "ε2": 15}, "dip_in_reflectance": {"wavelength_nm": 390, "reflectance_percent": 41}, "interband_ε2": {"0.5 eV": 57, "0.75 eV": 34, "1 eV": 18, "1.25 eV": 15, "1.5 eV": 16, "2 eV": 15, "3 eV": 8.0, "5 eV": 6.4}, "plasmonic_quality_−ε1/ε2_at_633_nm": 0.14, "colour_CIELAB": {"L*": 79, "a*": -3, "b*": 4, "C*": 5}, "sunlight_absorbed_by_an_opaque_piece_percent": 37, "daylight_through_a_10_nm_film_percent": 30, "width_of_hyperbolic_range_eV": 0.0, "absorption_of_a_small_sphere_in_water_um2_per_um3": {"400 to 700 nm": 23, "700 to 1350 nm": 6.4}, "mean_interband_ε2_from_800_to_2500_nm": 25}, "ground_state": {"method": "r²SCAN", "program": "dft", "energy_above_hull_meV_per_atom": 5, "magnetic_order": "none"}, "notes_on_the_results": {"notes": ["The free electrons' plasma energy is 5.14 eV (5.5 across c and 4.2 along c). The plasmon is given for light polarised across c, where the crystal conducts best. That polarisation's ε₁ first rises through zero at 4.67 eV, but with an ε₂ of 4.8 that is too damped to count as a plasmon. With such a loss a zero counts only if its width is under a fifth of its energy, and this one's width is 2.54 eV. The lowest zero that is sharp, or has little loss, is the plasmon at 14.10 eV.", "Up to 8 eV, the mean ε₂ of the transitions between bands has a local peak of 6.8 at 5.2 eV. For light polarised across c, the ε₂ of the transitions between bands is already over 1 at 0.3 eV, the lowest energy that is looked at, so no onset is given. A clear window, in which it stays under 1 just above the plasmon, is looked for only where the plasmon lies under 5 eV.", "At 633 nm, by axis, ε is −3.8 + 13i across c and 1.1 + 20i along c.", "Between 0.5 and 5 eV, a small sphere of it in water absorbs with its most prominent peak at 4.28 eV, where its cross-section for each volume is 80 μm² per μm³ and ε is −1.5 + 4.8i. The sphere's plasmon needs ε₁ near −3.5 and a small ε₂.", "From 1.25 eV to 2.00 eV, ε₁ is negative for one polarisation and positive for another, and that is the widest of several such stretches. But to count as hyperbolic it has to be larger in size than ε₂ in both, and no such range is 0.05 eV wide. Within that stretch it comes nearest at 1.40 eV, where ε is −16 + 16i across c and 3.3 + 19i along c."]}, "run_times": {"this_property": ["r²SCAN single point with independent-particle optics (8 atoms, 605 k-points, 122 bands, k·p interpolation between the k-points): 80 s on 4 vCPUs (AMD EPYC)."]}}